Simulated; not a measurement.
{"formula": "Ac2Ti2O5S2", "space_group": "I4/mmm", "property": "spin–orbit splittings at the band edges", "method": {"name": "r²SCAN with spin–orbit coupling", "program": "dft", "known_error": "In our tests on 11 semiconductors with no atom heavier than tellurium, r²SCAN's split-off energies were typically 5% under the measured ones (in Carrier and Wei, arXiv:cond-mat/0403409), while its gaps are usually too narrow, and its spin splittings have had only one test against measurement (Sakano et al., arXiv:1205.3005)."}, "notes": ["The bands, and so the gap, were made self-consistent with spin–orbit coupling, with no atom moved.", "The crystal has an inversion, which with time reversal keeps every level twofold, so no band's spins are split.", "Coordinates of k are in the reciprocal axes of the conventional cell.", "The remaining notes are on the crystal's structure and ground state.", "The gap in r²SCAN is typically 20 to 30% too narrow, by our tests.", "With spin–orbit coupling a gap in r²SCAN is usually too narrow, so it needn't be nearer the real one than the gap without."], "structure": {"cell": {"a": 3.971, "c": 23.92}, "sites": [["Ac", "4e", 0, 0, 0.3368], ["Ti", "4e", 0, 0, 0.0747], ["O", "2a", 0, 0, 0], ["O", "8g", 0, 0.5, 0.0914], ["S", "4e", 0, 0, 0.2009]], "relaxed_in": "r²SCAN", "starting_structure": "a guess, made by putting other elements into another crystal's structure, and relaxing or resizing it with learned potentials"}, "values": {"r²SCAN_gap_without_the_coupling_eV": 1.2, "r²SCAN_gap_with_the_coupling_eV": 1.02, "valence_top_at": "zone-boundary point k = (0, 0, 1)", "conduction_bottom_at": "Γ", "valence_spin_splitting_meV": 0, "valence_spin_splitting_coefficient_α_eV_Å": 0, "conduction_spin_splitting_meV": 0, "conduction_spin_splitting_coefficient_α_eV_Å": 0}, "ground_state": {"method": "r²SCAN", "program": "dft", "energy_above_hull_meV_per_atom": 65, "magnetic_order": "none"}, "notes_on_the_results": {"notes": ["Without the coupling, neither edge is a threefold level that lies clear of the other bands, so no split-off energy is given."]}, "run_times": {"this_property": ["r²SCAN+SOC single point with band energies (11 atoms, 49 k-points, with a search for the band edges over many further k-points): 74 s on 16 vCPUs (Intel Xeon)."]}}